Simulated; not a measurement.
{"formula": "WNi2RhPt2", "space_group": "Pmc2_1", "property": "Bader charges", "method": {"name": "r²SCAN, with Bader's analysis of the density", "program": "our DFT code", "known_error": "In our tests on over 100 crystals, our DFT code's and VASP's mean charges of an element differed by 0.01 e in the median, and by about 0.3 e at most, in perchlorates, where our DFT code's match a calculation with all the electrons."}, "notes": ["Sites are numbered by element in the order of the structure's list, and are given only where an element's atoms differ by 0.05 e or more.", "A Bader charge is not an oxidation state: in a salt it's usually smaller, and in an alloy it also counts how the atoms share the space.", "Our own script averages the atoms' charges, and gives any maximum of the density on a bond between two like atoms of a non-metal or metalloid to those atoms.", "Electrons between the atoms, as in an electride, count as an atom's unless the density has a maximum there.", "The values leave out spin–orbit coupling."], "caution": "The crystal's structure or ground state is in some doubt; see the notes after the results.", "values": {"mean_charges_e": {"W": 1.13, "Ni": 0.1, "Rh": -0.44, "Pt": -0.45}, "charges_of_unlike_sites_e": {"Ni1": 0.04, "Ni2": 0.16, "Pt1": -0.37, "Pt2": -0.53}, "mean_basin_volumes_Å3": {"W": 13.0, "Ni": 10.6, "Rh": 14.5, "Pt": 16.3}}, "structure": {"cell": {"a": 3.719, "b": 8.161, "c": 5.357}, "sites": [["W", "2a", 0, 0.1705, 0], ["Ni", "2a", 0, 0.1553, 0.4813], ["Ni", "2b", 0.5, 0.3232, 0.2363], ["Rh", "2b", 0.5, 0.0087, 0.2346], ["Pt", "2a", 0, 0.4936, 0.9843], ["Pt", "2b", 0.5, 0.3177, 0.7254]], "relaxed_in": "r²SCAN", "starting_structure": "a calculated one from the Alexandria database"}, "ground_state": {"method": "r²SCAN", "program": "our DFT code", "energy_above_hull_meV_per_atom": 80, "magnetic_order": "ferromagnetic", "kind_of_order_is_decided_in_this_method": false}, "notes_on_the_results": {"notes": ["The remaining notes are on the crystal's structure and ground state.", "The magnetic order is undecided, since the lowest states are too close to rank with confidence. DFT often gives a metal weak moments that the real one lacks, so this one's may not be real."]}, "run_times": {"this_property": ["Our DFT code, r²SCAN single point with Bader charges (12 atoms, 560 k-points, spin-polarised): 93 s on 16 vCPUs (AMD EPYC)."]}}